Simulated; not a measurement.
{"formula": "TlMgF5", "space_group": "C2/c", "property": "electric field gradients and quadrupole couplings", "method": {"name": "r²SCAN", "program": "dft", "known_error": "In our tests on 74 crystals, 83 quadrupole couplings of various elements lay typically 10% from the measured ones, and within 25% four times in five, though small ones can be far off."}, "notes": ["The gradients are for atoms at rest. Vzz is the tensor's principal value of largest size. A coupling is the size of eQVzz/h, for the isotope's tabulated quadrupole moment Q (Stone, IAEA, INDC(NDS)-0833, 2021). A site's number counts its element's sites in the structure's order.", "Spin–orbit coupling is left out, which can move the gradients at and beside Tl. In our tests it moved some heavy elements' by next to nothing, and Bi's in Bi₂Se₃ by over half.", "We haven't compared a gradient at Tl with measurement, so the known error doesn't cover it.", "The remaining notes are on the crystal's structure and ground state.", "The gap of a halide in r²SCAN is typically 25 to 35% too narrow, by our tests."], "values": {"sites": {"Tl": {"Vzz_1e21_V_per_m2": -23.6, "asymmetry": 0.14}, "Mg": {"Vzz_1e21_V_per_m2": -0.77, "asymmetry": 0.77, "Vzz_axis": "at 24° to its shortest bond (to F)", "isotope": "25Mg", "quadrupole_coupling_size_MHz": 3.69, "highest_NQR_line_MHz": 1.01}, "F1": {"Vzz_1e21_V_per_m2": -6.7, "asymmetry": 0.67}, "F2": {"Vzz_1e21_V_per_m2": -7.86, "asymmetry": 0.64}, "F3": {"Vzz_1e21_V_per_m2": 15.7, "asymmetry": 0.01}}}, "structure": {"cell": {"a": 8.838, "b": 6.479, "c": 7.466, "beta": 114.61}, "sites": [["Tl", "4e", 0, 0.445, 0.25], ["Mg", "4a", 0, 0, 0], ["F", "4e", 0, 0.0912, 0.25], ["F", "8f", 0.0216, 0.3033, 0.9679], ["F", "8f", 0.2426, 0.0447, 0.6301]], "relaxed_in": "r²SCAN", "starting_structure": "a calculated one from the Alexandria database"}, "ground_state": {"method": "r²SCAN", "program": "dft", "energy_above_hull_meV_per_atom": 23, "magnetic_order": "none"}, "run_times": {"this_property": ["r²SCAN single point with electric field gradients (14 atoms, 245 k-points): 4 s on 16 vCPUs (AMD EPYC)."]}}